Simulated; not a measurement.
{"formula": "KCaBe2(BO3)2F", "space_group": "P-31c", "property": "electric field gradients and quadrupole couplings", "method": {"name": "r²SCAN", "program": "dft", "known_error": "In our tests on 74 crystals, 83 quadrupole couplings of various elements lay typically 10% from the measured ones, and within 25% four times in five, though small ones can be far off."}, "notes": ["The gradients are for atoms at rest. Vzz is the tensor's principal value of largest size. A coupling is the size of eQVzz/h, for the isotope's tabulated quadrupole moment Q (Stone, IAEA, INDC(NDS)-0833, 2021).", "The remaining notes are on the crystal's structure and ground state.", "The gap in r²SCAN is typically 20 to 30% too narrow, by our tests."], "caution": "Some of these results are doubtful; see the notes after them.", "structure": {"cell": {"a": 4.709, "c": 14.563}, "sites": [["K", "2a", 0, 0, 0.25], ["Ca", "2b", 0, 0, 0], ["Be", "4f", "1/3", "2/3", 0.1332], ["B", "4f", "1/3", "2/3", 0.6055], ["O", "12i", 0.0223, 0.3984, 0.6044], ["F", "2c", "1/3", "2/3", 0.25]], "relaxed_in": "r²SCAN", "starting_structure": "a measured one from the Crystallography Open Database"}, "values": {"sites": {"K": {"Vzz_1e21_V_per_m2": -1.81, "asymmetry": 0.0, "isotope": "39K", "quadrupole_coupling_size_MHz": 2.64, "highest_NQR_line_MHz": 1.32}, "Ca": {"Vzz_1e21_V_per_m2": -2.83, "asymmetry": 0.0, "isotope": "43Ca", "quadrupole_coupling_size_MHz": 2.79, "highest_NQR_line_MHz": 0.599}, "Be": {"Vzz_1e21_V_per_m2": 0.54, "asymmetry": 0.0, "isotope": "9Be", "quadrupole_coupling_size_MHz": 0.689, "highest_NQR_line_MHz": 0.345}, "B": {"Vzz_1e21_V_per_m2": 2.64, "asymmetry": 0.0, "Vzz_axis": "along c", "isotope": "11B", "quadrupole_coupling_size_MHz": 2.59, "highest_NQR_line_MHz": 1.3}, "O": {"Vzz_1e21_V_per_m2": 6.45, "asymmetry": 0.9, "isotope": "17O", "quadrupole_coupling_size_MHz": 4.0, "highest_NQR_line_MHz": 1.07}, "F": {"Vzz_1e21_V_per_m2": 9.4, "asymmetry": 0.0}}}, "ground_state": {"method": "r²SCAN", "program": "dft", "energy_above_hull_meV_per_atom": 0, "magnetic_order": "none"}, "notes_on_the_results": {"notes": ["By Löwdin's projections, B's p orbital along the axis of Vzz holds 0.54 electrons, and the two across it 0.64 each on average. These counts move charge from anions to cations, so they compare only between sites with like neighbours, and to about 0.03 electron. In our tests an imbalance of under 0.2 electron followed the gradient poorly.", "Where the asymmetry is near 1, Vzz's sign and axis say little."]}, "run_times": {"this_property": ["r²SCAN single point with electric field gradients (26 atoms, 147 k-points): 11 s on 4 vCPUs (AMD EPYC).", "r²SCAN single point (26 atoms, 147 k-points): 18 s on 4 vCPUs (AMD EPYC).", "Together these used 1.9 vCPU-minutes."]}}